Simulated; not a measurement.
{"formula": "FrRbSeO3", "space_group": "P-3m1", "property": "electric field gradients and quadrupole couplings", "method": {"name": "r²SCAN", "program": "dft", "known_error": "In our tests on 74 crystals, 83 quadrupole couplings of various elements lay typically 10% from the measured ones, and within 25% four times in five, though small ones can be far off."}, "notes": ["The gradients are for atoms at rest. Vzz is the tensor's principal value of largest size. A coupling is the size of eQVzz/h, for the isotope's tabulated quadrupole moment Q (Stone, IAEA, INDC(NDS)-0833, 2021). A site's number counts its element's sites in the structure's order.", "We haven't compared a gradient at Fr with measurement, so the known error doesn't cover it.", "The values leave out spin–orbit coupling.", "The remaining notes are on the crystal's structure and ground state.", "Nearly all the compounds of Fr from which the hull is built are copies of like elements' compounds, so a missing competing phase is likelier than usual.", "The gap in r²SCAN is typically 20 to 30% too narrow, by our tests."], "values": {"sites": {"Fr": {"Vzz_1e21_V_per_m2": 9.05, "asymmetry": 0.0}, "Rb1": {"Vzz_1e21_V_per_m2": -2.06, "asymmetry": 0.0, "Vzz_axis": "along c", "isotope": "87Rb", "quadrupole_coupling_size_MHz": 6.65, "highest_NQR_line_MHz": 3.32}, "Rb2": {"Vzz_1e21_V_per_m2": -3.11, "asymmetry": 0.0, "Vzz_axis": "along c", "isotope": "87Rb", "quadrupole_coupling_size_MHz": 10.0, "highest_NQR_line_MHz": 5.02}, "Se": {"Vzz_1e21_V_per_m2": -32.5, "asymmetry": 0.0}, "O": {"Vzz_1e21_V_per_m2": 13.5, "asymmetry": 0.06, "isotope": "17O", "quadrupole_coupling_size_MHz": 8.38, "highest_NQR_line_MHz": 2.51}}}, "structure": {"cell": {"a": 6.483, "c": 7.696}, "sites": [["Fr", "2d", "1/3", "2/3", 0.158], ["Rb", "1a", 0, 0, 0], ["Rb", "1b", 0, 0, 0.5], ["Se", "2d", "1/3", "2/3", 0.6719], ["O", "6i", 0.1959, 0.8041, 0.7643]], "relaxed_in": "r²SCAN", "starting_structure": "a guess, made by putting other elements into another crystal's structure, with its cell estimated from like compounds, by learned potentials and a fit to DFT's volumes"}, "ground_state": {"method": "r²SCAN", "program": "dft", "energy_above_hull_meV_per_atom": 0, "magnetic_order": "none"}, "run_times": {"this_property": ["r²SCAN single point with electric field gradients (12 atoms, 144 k-points): 8 s on 4 vCPUs (AMD EPYC)."]}}